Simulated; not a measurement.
{"formula": "C16H14NPS2", "space_group": "Pc", "property": "spin–orbit splittings at the band edges", "method": {"name": "r²SCAN with spin–orbit coupling", "program": "dft", "known_error": "In our tests on 11 semiconductors with no atom heavier than tellurium, r²SCAN's split-off energies were typically 5% under the measured ones (in Carrier and Wei, arXiv:cond-mat/0403409), while its gaps are usually too narrow, and its spin splittings have had only one test against measurement (Sakano et al., arXiv:1205.3005)."}, "notes": ["The bands, and so the gap, were made self-consistent with spin–orbit coupling, with no atom moved.", "Coordinates of k are in the reciprocal axes of the conventional cell.", "The remaining notes are on the crystal's structure and ground state.", "In a crystal of molecules, the gap in r²SCAN+rVV10 was typically 35 to 45% narrower than by G₀W₀ in our tests."], "structure": {"cell": {"a": 8.684, "b": 9.541, "c": 9.219, "beta": 106.22}, "sites": [["C", "2a", 0, 0.0102, 0], ["C", "2a", 0.0128, 0.3729, 0.4208], ["C", "2a", 0.0572, 0.2947, 0.3118], ["C", "2a", 0.1066, 0.1159, 0.0482], ["C", "2a", 0.1136, 0.3815, 0.5671], ["C", "2a", 0.2032, 0.2228, 0.3487], ["C", "2a", 0.2586, 0.3096, 0.6051], ["C", "2a", 0.3024, 0.2294, 0.4971], ["C", "2a", 0.4102, 0.2325, 0.1572], ["C", "2a", 0.4574, 0.1955, 0.0289], ["C", "2a", 0.4767, 0.3518, 0.2387], ["C", "2a", 0.5683, 0.2763, 0.983], ["C", "2a", 0.5876, 0.4324, 0.192], ["C", "2a", 0.6343, 0.395, 0.0649], ["C", "2a", 0.7526, 0.0578, 0.3005], ["C", "2a", 0.8877, 0.1694, 0.8104], ["H", "2a", 0.0014, 0.0917, 0.5519], ["H", "2a", 0.0787, 0.4432, 0.6515], ["H", "2a", 0.337, 0.3146, 0.7193], ["H", "2a", 0.4153, 0.1724, 0.5287], ["H", "2a", 0.4064, 0.1034, 0.9635], ["H", "2a", 0.4412, 0.3835, 0.3376], ["H", "2a", 0.6028, 0.2468, 0.8826], ["H", "2a", 0.636, 0.4731, 0.7531], ["H", "2a", 0.6369, 0.0111, 0.2966], ["H", "2a", 0.7207, 0.4595, 0.0302], ["H", "2a", 0.7552, 0.079, 0.1851], ["H", "2a", 0.7699, 0.1537, 0.3666], ["H", "2a", 0.8985, 0.4271, 0.3906], ["H", "2a", 0.9768, 0.2894, 0.1984], ["P", "2a", 0.2728, 0.1141, 0.2166], ["N", "2a", 0.8802, 0.0397, 0.8711], ["S", "2a", 0.054, 0.2561, 0.9224], ["S", "2a", 0.7586, 0.2335, 0.6557]], "relaxed_in": "r²SCAN+rVV10", "starting_structure": "a measured one from the Crystallography Open Database"}, "values": {"r²SCAN_gap_without_the_coupling_eV": 3.07, "r²SCAN_gap_with_the_coupling_eV": 3.07, "valence_top_at": "Γ", "conduction_bottom_at": "near k = (0.08, 0.5, 0.33)", "valence_spin_splitting_meV": 0, "valence_spin_splitting_coefficient_α_eV_Å": "under 0.05", "conduction_spin_splitting_meV": 2}, "ground_state": {"method": "r²SCAN+rVV10", "program": "dft", "energy_above_hull_meV_per_atom": 213, "magnetic_order": "none"}, "notes_on_the_results": {"notes": ["Without the coupling, neither edge is a threefold level that lies clear of the other bands, so no split-off energy is given.", "Spins at the valence edge: the band's two branches lie within 1 meV of each other. Near Γ they have no splitting that is linear in k, or one with a coefficient under 0.05 eV Å. The fit gives about 0.010, which is too small to be resolved here.", "Spins at the conduction edge: the band's two branches lie 1.8 meV apart. The edge lies 0.117 Å⁻¹ from the zone-boundary point k = (0, 0.5, 0.5), where time reversal makes them meet, and 10 meV lower than the band there. That is more than the splitting, so the edge has been moved by something else, and no linear coefficient describes it."]}, "run_times": {"this_property": ["r²SCAN single point, 2 runs (68 atoms): 15 s (16 k-points) and 57 s (60 k-points) on 16 vCPUs (Intel Xeon).", "r²SCAN single point with band energies, 3 runs (68 atoms, 16 k-points): from 30 s (bands at 10 k-points) to 77 s (bands at 48 k-points) on 16 vCPUs (Intel Xeon), summing to 3.0 min.", "r²SCAN+SOC single point with band energies (68 atoms, 16 k-points, with a search for the band edges over many further k-points): 3.6 min on 16 vCPUs (Intel Xeon).", "Together these used 2.1 vCPU-hours."]}}